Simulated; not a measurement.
{"formula": "ZnInGaO4", "space_group": "R3m", "property": "point defect", "of": {"defect": "interstitial B"}, "method": {"name": "DD-RSH-CAM supercell at one k-point, with the atoms relaxed from where r²SCAN left them after a search in PBEsol, and corrected for its size", "program": "VASP 6.6.1, with our DFT code for the band gap and the permittivities, and pydefect 0.10.1 for the correction", "known_error": "This sort of defect wasn't checked systematically, but donors' levels deeper than 0.1 eV were 0.4 eV from measured ones on average, and anion vacancies' 0.2 eV; those tests had no relaxation in the hybrid. This method failed a later check on impurities of many sorts, though it would have passed without the cases in Ge. It missed 6 of 24 measured levels, and we allowed at most a fifth. With each missed one put at a band edge, it was off by 19% of the gap on average, and a guess of mid-gap by 28%. That leaves out 82 more, which it hadn't settled or hadn't been run for. Of the 17 in hosts other than Ge it missed 3, and was off by 14%, against that guess's 25%."}, "notes": ["Charges from +3 to +1 were calculated, in a supercell of 63 atoms whose images lie 9.9 Å apart. There, at one mean-value k-point, away from Γ, VASP relaxed 21 defect structures with PBEsol, and then, with r²SCAN, the best at each charge that the defect held. A relaxation stops, often at its first step in the second functional, once it is predicted to gain under 4 meV more in the first or 8 meV in the second, and that gain is counted. One that runs out of steps may have up to 50 meV left. The size correction (after Kumagai and Oba) uses a static permittivity of 9.4 to 13.0 by axis.", "Only its likeliest places were calculated, so a lower one may have been missed. Only the nearest neighbours are listed, so longer bonds may be left out.", "In our tests on nine oxides of Zn, Cd or main-group metals, DD-RSH-CAM's gap was always wider than the measured one, by 0.7 eV on average. So this gap may be too wide, and levels may lie nearer one edge or both than is given.", "The remaining notes are on the crystal's structure and ground state.", "The gap of an oxide of Zn, Cd, In or tetravalent Sn in r²SCAN is often half the real one."], "caution": "Some of these results are doubtful; see the notes after them.", "values": {"host_band_gap_eV": 4.47, "stable_charges": null, "transition_levels": [{"charges": "+3/+2", "above_valence_band_eV": null, "below_conduction_band_eV": null}, {"charges": "+2/+1", "above_valence_band_eV": null, "below_conduction_band_eV": null}, {"charges": "+1/0", "above_valence_band_eV": null, "below_conduction_band_eV": null}]}, "structure": {"cell": {"a": 3.311, "c": 25.764}, "sites": [["Zn", "3a", 0, 0, 0], ["In", "3a", 0, 0, 0.2157], ["Ga", "3a", 0, 0, 0.4316], ["O", "3a", 0, 0, 0.0977], ["O", "3a", 0, 0, 0.3553], ["O", "3a", 0, 0, 0.5074], ["O", "3a", 0, 0, 0.9235]], "relaxed_in": "r²SCAN", "starting_structure": "a calculated one from the Materials Project"}, "ground_state": {"method": "r²SCAN", "program": "our DFT code", "energy_above_hull_meV_per_atom": 22, "magnetic_order": "none"}, "notes_on_the_results": {"notes": ["VASP then relaxed the perfect cell and three of the defect's structures in DD-RSH-CAM, on the same lattice. The perfect cell's atoms moved by up to 0.02 Å, which gained 0.05 eV, and the defect's structures were given the same moves beforehand. The valence-band top is the perfect cell's highest level, moved by r²SCAN's step from its k-point to the true top. The gap of 4.47 eV is DD-RSH-CAM's by our DFT code on r²SCAN's structure, plus the 0.05 eV by which relaxing widened it at the cell's k-point. DD-RSH-CAM's share of exact exchange falls from 100% at short range to 24% at long range, which is the inverse of the crystal's electronic permittivity, and is half way between at 0.3 Å.", "With r²SCAN, VASP also ran the states that are stable or nearly so in a larger supercell, of 175 atoms whose images lie 12.8 Å apart, but not every run there finished and came to rest. So they all keep the first cell's energies.", "As the Fermi level rises through the gap, the defect's charge seems to go from +3 to +2, then +1, then 0. (+3/+2) isn't settled: at a charge of +2, no state was found that holds its electron, but with a calculated band mass of 0.23 free-electron masses that would be bound too tightly for a hydrogen-like model. (+2/+1) isn't settled: at a charge of +2, no state was found that holds its electron, but with a calculated band mass of 0.23 free-electron masses that would be bound too tightly for a hydrogen-like model. (+1/0) isn't settled: at a charge of +1, a further electron may well be held like the one before it, but this method can't show by how much. It isn't known whether the defect can turn negative.", "Counting from the valence-band top, the study from r²SCAN's energies, in HSE06's gap of 3.0 eV, has (+3/+2) not settled; (+2/+1) not settled; (+1/0) not settled. Not all of that study's levels are settled.", "At a charge of +3, it has 3 O at 1.37 Å.", "At a charge of +1 it can rearrange, but the best such structure that was found misses being stable by 0.47 eV where it comes nearest: it has 3 O at 1.38 Å.", "In DD-RSH-CAM some of the charge is in a band at a charge of +2, so that state is left out.", "The defect's own relaxation in DD-RSH-CAM gained 0.16 eV at +3 and 0.11 eV at +1.", "These further numbers aren't settled. A state at a charge of +2 isn't counted, since some of the charge is in a band. If it is counted, then by DD-RSH-CAM's own states, at +3, +2 and +1, (+3/+2) lies 0.40 eV below the conduction-band bottom, and (+2/+1) lies 0.50 eV inside the conduction band. The energy of so spread an electron depends on the cell. At its one k-point, the perfect crystal's lowest empty level lies 0.99 eV above the conduction-band bottom, and the electron gains up to 0.48 eV by exchange with itself.", "This defect has settled charges or levels only in r²SCAN, so no other functional confirms them.", "Across a series of dopants between the atoms in this crystal, r²SCAN, HSE06 and DD-RSH-CAM agree on the trend of the levels that all three give as values. Among 9 dopants, 10 pairs of those levels have the same charges and lie at least 5% of the gap apart in some functional, and all three put 10 of these pairs in the same order. That leaves out any level that one of them doesn't settle, on which they may agree less. On whether a dopant can turn positive, negative, both or neither anywhere in the gap, they agree for 8 of the 9 whose stable charges all three give."]}, "run_times": {"this_property": ["Our DFT code, r²SCAN DFPT permittivity and Born charges with their ground state (7 atoms, 256 k-points, further k-points of its own for the field's response): 12 s on 16 vCPUs (AMD EPYC).", "Our DFT code, RPA@r²SCAN dielectric matrix at one q-point with its ground state (7 atoms, 16 k-points, 732 empty bands, 150 eV screening cutoff): 9 s on 4 vCPUs (AMD EPYC).", "Our DFT code, DD-RSH-CAM single point (7 atoms, 121 k-points): 15 s on 16 vCPUs (AMD EPYC).", "Our DFT code, DD-RSH-CAM's screened stand-in single point with band energies (7 atoms, 121 k-points, bands at 3 k-points): 36 s on 16 vCPUs (AMD EPYC).", "Our DFT code, r²SCAN single point (7 atoms, 121 k-points): 4 s on 4 vCPUs (AMD EPYC).", "Our DFT code, HSE06 single point with band energies (7 atoms, 121 k-points, bands at 3 k-points): 31 s on 16 vCPUs (AMD EPYC).", "Our DFT code, r²SCAN single point with band energies (7 atoms, 432 k-points, bands at 4 k-points): 5 s on 4 vCPUs (AMD EPYC).", "Our DFT code, r²SCAN DFPT Γ-point phonons, permittivity and Born charges with their ground state (7 atoms, 256 k-points, further k-points of its own for the field's response): 15 s on 16 vCPUs (AMD EPYC).", "pydefect, finite-size charge corrections, 26 runs: 2 to 3 s each on 4 vCPUs (AMD EPYC), summing to 77 s.", "Its runs, timed or not, include those on the perfect crystal, and the semilocal search for the defect's structures."]}}